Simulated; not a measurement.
{"formula": "CdZnSe2", "space_group": "P3m1", "property": "Bader charges", "method": {"name": "r²SCAN+rVV10, with Bader's analysis of the density", "program": "our DFT code", "known_error": "In our tests on over 100 crystals, our DFT code's and VASP's mean charges of an element differed by 0.01 e in the median, and by about 0.3 e at most, in perchlorates, where our DFT code's match a calculation with all the electrons."}, "notes": ["A Bader charge is not an oxidation state: in a salt it's usually smaller, and in an alloy it also counts how the atoms share the space.", "Our own script averages the atoms' charges, and gives any maximum of the density on a bond between two like atoms of a non-metal or metalloid to those atoms.", "The remaining notes are on the crystal's structure and ground state.", "The gap in r²SCAN+rVV10 is typically 20 to 30% too narrow, by our tests."], "structure": {"cell": {"a": 4.13, "c": 6.857}, "sites": [["Cd", "1a", 0, 0, 0], ["Zn", "1b", "1/3", "2/3", 0.492], ["Se", "1a", 0, 0, 0.3836], ["Se", "1b", "1/3", "2/3", 0.8476]], "relaxed_in": "r²SCAN+rVV10", "starting_structure": "a calculated one from the Open Quantum Materials Database"}, "values": {"mean_charges_e": {"Cd": 0.8, "Zn": 0.85, "Se": -0.82}, "mean_basin_volumes_Å3": {"Cd": 21.3, "Zn": 15.2, "Se": 32.4}}, "ground_state": {"method": "r²SCAN+rVV10", "program": "our DFT code", "energy_above_hull_meV_per_atom": 29, "magnetic_order": "none"}, "notes_on_the_results": {"notes": ["The remaining notes are on the crystal's structure and ground state.", "Another structure of this formula, one built by analogy in space group I-42d, lies 25 meV per atom below the crystal."]}, "run_times": {"this_property": ["Our DFT code, r²SCAN+rVV10 single point with Bader charges (4 atoms, 450 k-points): 12 s on 4 vCPUs (AMD EPYC)."]}}